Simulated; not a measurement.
{"property": "adsorption energy", "adsorbate": "WCl5", "adsorbate_name": "tungsten pentachloride", "adsorbate_formula": "Cl5W", "surface": "bare anatase TiO₂(101)", "series": ["Adsorption of compounds of W on bare anatase TiO₂(101), changing the ligands", "Adsorption of the compounds MCl5 on bare anatase TiO₂(101), changing the central atom M", "Adsorption of WCl5 on bare oxides, changing the oxide"], "definition": "The energy of the slab with one adsorbate, less those of the relaxed clean slab and the free adsorbate, so that a negative one means binding. It has no zero-point, thermal or spin–orbit term.", "method": "Plane-wave PAW DFT, with a dipole correction and Gaussian smearing of 0.01 eV, extrapolated to none. r²SCAN+rVV10 relaxed the slabs at a cutoff of 570 eV with the Γ point. rev-vdW-DF2, RPBE-D3, HSE06-D3 and ωB97M-V are self-consistent single points on those structures, at 510 eV (570 for ωB97M-V). D3 is the dftd3 library's, with zero damping for RPBE and Becke–Johnson damping for HSE06. The free adsorbate is in a box, at Γ. The DFT code's cutoffs are the middle of a smooth edge, and its single points have its search for lower electronic states. Its runs with the adsorbate are spin-polarised, with the total moment held.", "slab": "The slab was cut from the bulk crystal, with 4 corrugated layers, of which the lowest is held. Its back is bare and relaxed. Its cell has 96 O and 48 Ti, and one adsorbate on one side, which is 0.86 per nm².", "search": "The learned potential PET-MAD with D3 and another learned potential proposed poses from 208 starts and 48 further moves. DFT took a few steps in 7 trials, and went on to relax 2. The search was for the whole molecule, and didn't look for its reactions, whose products may lie much lower. Starts were put in contact, so a barrier may lie between the gas and a structure here.", "known_errors": "Against 25 measured energies of small molecules on bare MgO, TiO₂ and ZnO, r²SCAN+rVV10 passed our check. It missed them by 0.12 eV on average (20% of their mean), always binding too strongly, and changes between like cases by 0.08 eV (23%). The other methods' errors in the energies were 9% in rev-vdW-DF2, 17% in RPBE-D3, 24% in HSE06-D3 and 19% in ωB97M-V. None of those adsorbates had Cl or W, so this case counts as unchecked. In 76 adsorptions of molecules on silicon and, less often, its oxide and nitride, mostly weak ones, the mean differences from our values corrected to CCSD(T) were 8% (0.05 eV) for r²SCAN+rVV10, 10% for rev-vdW-DF2, 12% for ωB97M-V, 15% for RPBE-D3 and 17% for HSE06-D3. In 70 random cases, two searches that were at least as thorough as this one differed by over 0.05 eV in five (by up to 1.2 eV, or about 50%), and in a sixth only one of them found a minimum with the molecule whole. So a lower structure is missed in a few per cent or more. In 25 cases, 1.3 to 2 times the area moved the energy by 0.02 eV on average (1%), and 0.19 at most. In 27 cases on nine crystalline faces, a slab half as thick again moved it by 0.01 eV on average (1%) and 0.08 at most, but on rutile TiO₂(110) the thickness moved it by up to 0.3 eV (12%).", "adsorption_energy_eV": {"r²SCAN+rVV10": -2.22, "rev-vdW-DF2": -1.8, "RPBE-D3": -1.64, "HSE06-D3": -2.53, "ωB97M-V": -2.32}, "agreement": "The 5 functionals agree on the sign. They span 0.89 eV, or 40% of r²SCAN+rVV10's value.", "log10_of_the_desorption_rate_per_s": {"about": "Only an estimate, which takes the binding energy for the barrier. Its prefactor of 1e16 per second is assumed, and could be off by two or three powers of ten. Each 0.1 eV of error in the energy is about another, and r²SCAN+rVV10 mostly binds too strongly, so the true rate is probably higher, and may lie outside the range. A reaction may come first.", "150 °C": {"r²SCAN+rVV10": -10, "range_over_the_functionals": [-14, -4]}, "300 °C": {"r²SCAN+rVV10": -4, "range_over_the_functionals": [-6, 2]}}, "in_r²SCAN+rVV10": {"geometry": {"about": "A bond here is a distance within 0.4 Å of the sum of two covalent radii, or 0.3 Å with H.", "binding": "Its W is bonded to 1 O of the surface; 3 of its Cl are each bonded to 1 Ti of the surface.", "bonds_to_the_surface": {"adsorbate W (which had bonds to 5 Cl) to surface O (which had bonds to 2 Ti)": {"ang": [1.83], "bond_index_ICOBI": [1.1]}, "adsorbate Cl (which had bonds to 1 W) to surface Ti (which had bonds to 5 O)": {"ang": [2.54, 2.63, 2.73], "bond_index_ICOBI": [0.43, 0.33, 0.22]}}, "height_of_its_lowest_Cl_over_the_outermost_O_ang": 1.52, "its_most_changed_bonds_free_and_adsorbed_ang": {"W–Cl": [[2.225, 2.511], [2.31, 2.543], [2.237, 2.35], [2.309, 2.276]]}, "largest_move_in_the_slab_but_for_H_ang": {"O": 0.44}, "shortest_distance_to_its_periodic_images_ang": 6.36}, "parts_of_the_energy_eV": {"straining_the_slab": 2.35, "straining_the_adsorbate": 1.78, "between_its_periodic_images_without_the_slab": 0.0, "joining_the_two_in_those_shapes": -6.35}, "rVV10's_term_within_the_whole_eV": -0.63, "bader_charges_e": {"net_on_the_adsorbate's_atoms": -0.21, "at_its_closest_bonds_before_and_after": {"adsorbate W (which had bonds to 5 Cl)": [2.25, 2.42], "surface O (which had bonds to 2 Ti)": [-1.04, -1.14], "adsorbate Cl (which had bonds to 1 W)": [-0.42, -0.57], "surface Ti (which had bonds to 5 O)": [2.29, 2.32]}}, "dipole_of_the_free_adsorbate_debye": 0.58, "shift_of_the_vacuum_level_on_adsorption_eV": 0.62, "moments_muB": {"free_adsorbate": 1.0, "clean_slab": 0.0, "slab_with_the_adsorbate": 1.0, "of_which_on_the_adsorbate_by_hirshfeld": 1.0}, "vibrations": {"about": "Harmonic and unscaled. The slab is fixed but for atoms bonded to the adsorbate (unless 6.5 or more times as heavy as their partner), so some modes are partly the slab's. The zero-point change is with all of it fixed. The adsorbed list has only modes with over 12% of their kinetic energy on the adsorbate, so it may lack the W–O stretching against the surface, in which mostly the slab's lighter atom moves. Modes against the surface are rough, and those under 100 cm⁻¹ aren't listed.", "free_per_cm": [420, 410, 390, 362, 335, 188, 169, 166, 143, 108], "adsorbed_per_cm": [402, 396, 369, 359, 342, 291, 289, 285, 239, 226, 210, 202, 186, 162, 150, 128, 114, 109], "change_of_zero_point_energy_on_adsorption_eV": 0.03}, "other_relaxed_structures": [{"binding": "Its W is bonded to 1 O of the surface; 2 of its Cl are each bonded to 1 Ti of the surface.", "closest_bonds": ["adsorbate W (which had bonds to 5 Cl) to surface O (which had bonds to 2 Ti), 1.89 Å", "adsorbate Cl (which had bonds to 1 W) to surface Ti (which had bonds to 5 O), 2.56 Å"], "energy_from_the_same_zero_eV": -2.2}], "structure": {"about": "In Å, from the slab's nearest atom, with z along the outward normal.", "cell_ang": [[11.325, 0.0, 0.0], [0.0, 10.247, 0.0], [0.0, 0.0, 34.0]], "adsorbate": ["W 0.10 0.29 1.81", "Cl -1.90 1.82 1.45", "Cl -0.85 -2.03 1.62", "Cl 2.00 -0.80 2.43", "Cl 1.38 2.26 1.66", "Cl -0.68 0.34 3.93"], "nearest_atoms_of_the_slab": ["O 0.00 0.00 0.00", "Ti -0.31 -1.97 -0.86", "Ti -2.14 3.23 -0.77", "Ti 1.66 3.26 -0.86", "O -2.21 -2.34 -0.90", "O 3.53 -0.23 -0.13", "O -0.24 2.81 -0.93", "O -2.13 1.28 -1.58", "O 1.62 4.91 -0.06", "O -4.04 2.73 -0.72", "O 3.55 2.75 -0.73", "O -4.03 -0.27 -0.13", "O 1.66 1.35 -1.60", "O -2.15 4.88 -0.04", "O 1.62 -2.35 -0.72", "O -0.28 -3.76 -1.46", "Ti -0.25 1.04 -1.74", "Ti -4.02 0.91 -1.53", "Ti 3.50 -1.85 -0.96"]}}, "orbital_levels_from_the_vacuum_eV": {"about": "A thin slab's edges differ from a thick crystal's, and may be those of either face. An empty level within 1.2 eV of the vacuum is left out.", "r²SCAN+rVV10": {"clean_slab_over_the_whole_zone": {"highest_filled": -7.73, "lowest_empty": -4.96}, "free_adsorbate": {"highest_filled": -5.87, "lowest_empty": -5.34}, "clean_slab_on_the_mesh": {"highest_filled": -7.85, "lowest_empty": -4.96}, "with_the_adsorbate_on_the_mesh": {"highest_filled": -6.32, "lowest_empty": -5.58, "shares_of_those_on_the_adsorbate": [0.96, 0.01]}}, "HSE06": {"clean_slab_over_the_whole_zone": {"highest_filled": -8.46, "lowest_empty": -4.55}, "free_adsorbate": {"highest_filled": -6.64, "lowest_empty": -5.09}, "clean_slab_on_the_mesh": {"highest_filled": -8.58, "lowest_empty": -4.55}, "with_the_adsorbate_on_the_mesh": {"highest_filled": -7.06, "lowest_empty": -5.18, "shares_of_those_on_the_adsorbate": [0.96, 0.02]}}}, "runs_below": "They are those on the slab with its adsorbate, and any that ran out of memory. The references' had like inputs, and are left out with their warnings. The first steps were stopped after six on purpose, which the DFT code can call a failure.", "run_times": ["relaxations with a learned potential, and not DFT (150 atoms): 13 s on one shared H100.", "search for poses with the learned potential PET-MAD-S 1.6.0 and D3 (150 atoms): 2,171 s on 16 vCPUs (AMD EPYC).", "r²SCAN+rVV10 first steps from several poses in the DFT code, 2 runs (150 atoms): 721 to 1,334 s each on 8 vCPUs (AMD EPYC).", "r²SCAN+rVV10 relaxation (150 atoms): 237 s on 8 vCPUs (AMD EPYC).", "run in the DFT code that needed more memory: 252 s on 8 vCPUs (AMD EPYC).", "r²SCAN+rVV10 forces at displaced structures, for vibrations, in the DFT code (150 atoms): 2,553 s on 16 vCPUs (AMD EPYC).", "r²SCAN+rVV10 single point, 2 runs (150 atoms): 415 to 703 s each on 8 vCPUs (AMD EPYC).", "rev-vdW-DF2 and RPBE single points (150 atoms): 498 s on 8 vCPUs (AMD EPYC).", "HSE06 single point (150 atoms): 35 s on one H200.", "ωB97M-V single point (150 atoms): 108 s on one H200."]}